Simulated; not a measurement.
{"fragment": "CH3C(CH2)CHC(CH2)CH2", "formula": "C7H10", "face": "Ru(10-15)", "about": "Part of a network of reactions for the thermal atomic layer deposition of Ru on itself. The slab was cut from the crystal at rev-vdW-DF2's lattice (a = 2.711, c = 4.276 Å), and is 7.2 Å thick, with its lowest 50% of atoms held. It has narrow (0001) terraces, between steps of both close-packed sorts. In rev-vdW-DF2's tests of this slab with Cl, CO and an adatom, a finer k-mesh than the energies' moved an energy of adsorption by up to 0.01 eV (0.6%), a wider cell (where the site was the same) by 0.01 eV (0.6%), and more held layers by 0.13 eV (7.0%), where the percentages are of those energies' mean size.", "method": "Plane-wave PAW DFT. rev-vdW-DF2 made the structures and vibrations, from starts that learned potentials proposed, and r²SCAN+rVV10, optB88-vdW and RPBE are single points on those structures. optB88-vdW is close kin to rev-vdW-DF2, so their agreement shows little, and RPBE has no dispersion, so it binds large fragments too weakly. A star marks what is adsorbed. Each fragment is alone in its cell on a clean face, where a film that grows is crowded and rough. Energies are electronic, with no zero-point energy unless they say so. The slab is Ru80, with its lowest 40 atoms held, in a cell of 1.35 nm² by 25 Å, with a dipole correction. Its k-mesh is 2×2 shifted for structures and 3×3 for energies, which are extrapolated from a Gaussian smearing of 0.2 eV. Each energy had a search for lower electronic states. rev-vdW-DF2's also tested for a magnet, and the other methods have spin only where it found one. Free molecules and solids were relaxed in rev-vdW-DF2 too, in cells and meshes of their own, and each method has one cutoff for them and the slab. Atoms count as bonded within 1.22 times the sum of their covalent radii plus 0.1 Å, and hollows of different stacking aren't told apart. Wavenumbers are with the slab held still, so by the reduced mass the stretch of a bond to one of its atoms is too low, by up to about half where that atom is much the lighter.", "search": "The learned potential PET-MAD relaxed 112 starts, which were made by docking it at random sites. It then tried 96 changes to the lowest. Another learned potential relaxed 144 more starts. DFT relaxed 5 of the proposed structures.", "known_errors": ["Against 9 binding energies of H, O and small molecules on Ru, Rh and Ir, derived from measurements, the mean absolute error was 0.33 eV (29% of the mean size) in rev-vdW-DF2, 0.49 (43%) in r²SCAN+rVV10, 0.33 (29%) in optB88-vdW and 0.29 (25%) in RPBE. In rev-vdW-DF2, all of them were too strong. RPBE's error is mostly that of NH₃ and two alkanes, which it binds too weakly or not at all. In rev-vdW-DF2, 7 differences between them of over 0.2 eV (0.61 on average) were 25% off, and 100% had the right sign. So rev-vdW-DF2 missed our pass mark (0.2 eV and 25%, with differences under 50% off and 85% right in sign). Trends between faces are barely tested. No measured case had a halogen, a precursor or a large ligand, or was on Mo or a compound.", "A random 75 early fragments were searched again, about three times as hard and from another seed. In rev-vdW-DF2 that found a state over 0.1 eV lower (3% of a mean formation energy) in 6 of them, by at most 0.8 eV. The larger ones among them had had about 50 to 65 starts on PET-MAD, where later ones have 112."], "first_starts_that_became_something_else_on_PET-MAD": {"cyclo[C(CHC(CH2)(CH3))CH2CH2]*": 2, "CH3C(CH2)CH(CH2)CCH2*": 1}, "formation_energy_eV": {"reaction": "7 CH4(g) → CH3C(CH2)CHC(CH2)CH2* + 9 H2(g)", "rev-vdW-DF2": 3.74, "r²SCAN+rVV10": 4.12, "optB88-vdW": 3.85, "RPBE": 6.39, "range": "2.65 eV, 59% of their mean size (0.38 eV without RPBE)", "signs": "agree"}, "in_rev-vdW-DF2": {"bonded": "C to 1 Ru (×5); C to 2 Ru", "bonds_to_the_slab_Å": {"C1–Ru(s)": [2.26], "C4–Ru(s)": [2.09], "C5–Ru(s)": [2.24], "C8–Ru(s)": [2.41], "C10–Ru(s)": [2.15], "C11–Ru(s)": [2.22, 2.43]}, "own_bonds_Å": {"C1–C4": 1.44, "C4–C5": 1.46, "C4–C8": 1.46, "C8–C10": 1.45, "C10–C11": 1.46, "C10–C14": 1.52}, "bader_charge_e": -0.56, "bader_charges_e": {"C1": -0.16, "C4": -0.09, "C5": -0.19, "C8": -0.12, "C10": -0.07, "C11": -0.23, "C14": 0.03}, "work_function_eV": {"clean": 4.87, "with_it": 4.32}, "d_band_centre_of_the_bonded_atoms_when_clean_eV": -1.32, "largest_move_of_a_slab_atom_Å": 0.09, "wavenumbers_cm-1": "52 76 93 99 179 249 292 302 315 338 366 376 449 511 570 658 674 701 731 773 823 870 881 909 922 965 971 985 1001 1027 1179 1254 1300 1319 1353 1379 1383 1409 1417 1432 1452 2783 2835 2932 2989 3013 3015 3032 3039 3088 3109", "poses_and_their_eV_above_it_on_the_structures_mesh": [["C to 1 Ru (×5); C to 2 Ru", 0.0], ["C to 1 Ru (×5); C to 2 Ru", 0.14], ["C to 2 Ru (×2); C to 1 Ru (×4)", 0.15], ["C to 1 Ru (×6)", 0.21], ["C to 2 Ru (×4); C to 1 Ru (×2)", 0.24]], "structure_Å": "C1 0.00 0.00 1.63; H2 0.62 0.89 1.71; H3 0.55 -0.93 1.81; C4 -1.40 0.04 1.99; C5 -2.09 -1.22 1.76; H6 -1.56 -2.13 2.10; H7 -3.17 -1.26 1.91; C8 -2.14 1.29 1.92; H9 -3.23 1.17 1.95; C10 -1.63 2.64 2.06; C11 -2.56 3.70 1.70; H12 -2.28 4.72 2.07; H13 -3.64 3.51 1.77; C14 -0.32 3.00 2.73; H15 -0.30 4.07 2.96; H16 0.57 2.80 2.11; H17 -0.20 2.44 3.67; Ru(s) -1.45 -0.13 -0.10; Ru(s) -1.83 2.60 -0.08; Ru(s) -2.12 5.26 -0.11"}, "run_times": ["a search for a fragment's poses with the learned potential PET-MAD (97 atoms): 947 s on 16 vCPUs (Intel Xeon).", "relaxations with a learned potential, and not DFT (97 atoms): 21 s on one shared H100.", "rev-vdW-DF2 relaxation of a slab, 6 runs (80 to 97 atoms): 45 to 366 s each on 16 vCPUs (AMD EPYC, Intel Xeon).", "rev-vdW-DF2 single point on a slab, with a search for lower electronic states, 3 runs (80 to 97 atoms): 31 to 948 s each on 16 vCPUs (AMD EPYC, Intel Xeon).", "r²SCAN+rVV10 single point on a slab, with a search for lower electronic states, 2 runs (80 to 97 atoms): 170 to 275 s each on 16 vCPUs (AMD EPYC).", "optB88-vdW single point on a slab, with a search for lower electronic states, 2 runs (80 to 97 atoms): 45 to 164 s each on 16 vCPUs (AMD EPYC).", "RPBE single point on a slab, with a search for lower electronic states, 2 runs (80 to 97 atoms): 39 to 219 s each on 16 vCPUs (AMD EPYC, Intel Xeon).", "rev-vdW-DF2 force constants of an adsorbate by finite differences in the DFT code, 3 runs (97 atoms): 874 to 1,028 s each on 16 vCPUs (AMD EPYC, Intel Xeon)."]}